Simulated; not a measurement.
{"series": "Al(CH3)2Cl* → Al(CH3)Cl* + CH3* on IrAl(110)", "what_changes": "the layer that covers the face", "about": "These values are gathered from the members' own records, and the series may have further members that aren't given here. A pair of members is compared in the methods that have both. The methods disagree on it if two put it in opposite orders, each by more than any stated margin, and it's otherwise too close to tell if one is within that margin. Signs are counted likewise. A percentage is null where the mean size is within the margin. Agreement between methods doesn't show that they're right.", "quantities": [{"quantity": "the top above the free molecule, in eV", "methods_and_checks": ["Plane-wave PAW DFT. rev-vdW-DF2 made the structures and vibrations, from starts that learned potentials proposed, and r²SCAN+rVV10, optB88-vdW and RPBE are single points on those structures. optB88-vdW is close kin to rev-vdW-DF2, so their agreement shows little. RPBE has no dispersion, so it binds large fragments too weakly, to the slab and to each other. A star marks what is adsorbed. Energies are electronic, with no zero-point energy unless they say so. PET-MAD ran with D3 dispersion. A covered cell keeps its whole layer, and no barrier to getting through that is counted. Against 15 barriers of small molecules on Ru, Rh, Ir and NiAl, derived from measurements (three are those of functionals that match molecular beams, one of them RPBE), the mean absolute error was 0.41 eV (46% of the mean size) in rev-vdW-DF2, 0.50 (55%) in r²SCAN+rVV10, 0.35 (39%) in optB88-vdW and 0.16 (18%) in RPBE. On average rev-vdW-DF2 put the 7 from the gas 0.56 eV (77%) too low, the 5 splittings on the surface 0.29 eV (31%) too low and the 3 recombinations 0.28 eV (22%) too high. In rev-vdW-DF2, 29 differences between them of over 0.2 eV (0.87 on average) were 58% off, and 86% had the right sign. So rev-vdW-DF2 missed our pass mark (0.2 eV and 25%, with differences under 50% off and 85% right in sign). RPBE met it. Trends between faces are barely tested. No measured case had a halogen, a precursor or a large ligand, or was on Mo or a silicide. That check is of clean faces. Among spectators only two values were checked, water's binding among O on Ru and CO's barrier to burning among O on Rh (with 0.44 of a layer, against the measured 0.5), and the mean absolute error was 0.18 eV (20% of the mean size) in rev-vdW-DF2, 0.33 (37%) in r²SCAN+rVV10, 0.18 (21%) in optB88-vdW and 0.27 (30%) in RPBE. These are too few for a pass."], "members": [{"member": "none", "note": "On the lowest proposed path DFT couldn't converge this step's saddle, so the barrier is only an estimate, which may be too high or too low.", "rev-vdW-DF2": -1.77, "r²SCAN+rVV10": -1.97, "optB88-vdW": -1.75, "RPBE": -0.83}, {"member": "CH2CHCH2*, 3 in the cell, or 2.9 a nm²", "note": "On the lowest proposed path DFT found no saddle, and its products relaxed straight back to the reactants. The path may rise further, so the barrier is a lower bound for it. Its own record lists doubts.", "rev-vdW-DF2": -1.4, "r²SCAN+rVV10": -1.69, "optB88-vdW": -1.39, "RPBE": 0.19}, {"member": "PF3*, 3 in the cell, or 2.9 a nm²", "note": "The Al–C distance is already 2.70 Å in the minimum before this saddle, as such a bond is stretched in the reactant too. Its own record lists doubts.", "rev-vdW-DF2": -1.44, "r²SCAN+rVV10": -1.87, "optB88-vdW": -1.4, "RPBE": 0.22}, {"member": "Al*, 4 in the cell, or 3.9 a nm²", "note": "The saddle's mode hardly changes the reacting Al–C distance, so it's mainly another motion, such as a turn, a slide or an approach to the slab. Its own record lists doubts.", "rev-vdW-DF2": -1.16, "r²SCAN+rVV10": -1.45, "optB88-vdW": -1.18, "RPBE": -0.67}, {"member": "CH3*, 8 in the cell, or 7.8 a nm²", "note": "Its own record lists doubts.", "rev-vdW-DF2": 1.88, "r²SCAN+rVV10": 1.38, "optB88-vdW": 1.91, "RPBE": 3.49}, {"member": "F*, 10 in the cell, or 9.8 a nm²", "note": "The Al–C distance is already 2.79 Å in the minimum before this saddle, which is past what counts as a bond. Its own record lists doubts. ", "rev-vdW-DF2": -2.05, "r²SCAN+rVV10": -2.52, "optB88-vdW": -1.96, "RPBE": -0.51}, {"member": "Ir*, 16 in the cell, or 15.6 a nm²", "note": "Its own record lists doubts.", "rev-vdW-DF2": -2.27, "r²SCAN+rVV10": -2.46, "optB88-vdW": -2.31, "RPBE": -1.08}], "agreement": {"margin": 0.05, "all methods but RPBE": {"on_each_member's_sign": {"agree": 7, "disagree": 0}, "on_each_pair's_order": {"agree": 19, "disagree": 1, "too_close_to_tell": 1}}, "all methods": {"on_each_member's_sign": {"agree": 5, "disagree": 2}, "on_each_pair's_order": {"agree": 15, "disagree": 5, "too_close_to_tell": 1}}, "r²SCAN+rVV10 against rev-vdW-DF2": {"on_each_member's_sign": {"agree": 7, "disagree": 0}, "on_each_pair's_order": {"agree": 19, "disagree": 1, "too_close_to_tell": 1}, "mean_difference": -0.339, "mean_absolute_difference_as_percent_of_the_mean_size": 19.8, "mean_absolute_difference_in_changes_between_members_as_percent_of_their_mean_size": 11.0}, "optB88-vdW against rev-vdW-DF2": {"on_each_member's_sign": {"agree": 7, "disagree": 0}, "on_each_pair's_order": {"agree": 20, "disagree": 0, "too_close_to_tell": 1}, "mean_difference": 0.0186, "mean_absolute_difference_as_percent_of_the_mean_size": 2.1, "mean_absolute_difference_in_changes_between_members_as_percent_of_their_mean_size": 3.6}, "RPBE against rev-vdW-DF2": {"on_each_member's_sign": {"agree": 5, "disagree": 2}, "on_each_pair's_order": {"agree": 16, "disagree": 4, "too_close_to_tell": 1}, "mean_difference": 1.29, "mean_absolute_difference_as_percent_of_the_mean_size": 75.4, "mean_absolute_difference_in_changes_between_members_as_percent_of_their_mean_size": 36.0}}}]}